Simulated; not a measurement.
{"material": "amorphous HfO₂", "defect": "Ti in place of Hf", "method": "These results are calculated by density functional theory, in the hybrid HSE06 unless a key names another functional. The film is modelled by 6 periodic cells, with no surface, which were chosen from 12 for a low energy and a wide gap. First the learned potential PET-MAD-S 1.6 quenched them from the melt at about 70 K/ps, with springs to keep hot anions from pairing. r²SCAN then aged each by keeping whichever of over 100 local disturbances lowered it, and r²SCAN+rVV10 relaxed it to zero stress. Plain r²SCAN then relaxed its atoms once more. Each site is a random Hf atom of a cell. The film only relaxes about the defect, and isn't melted or annealed with it, so an impurity that was there during growth may be bonded otherwise. Our plane-wave PAW DFT code relaxed each charge at fixed volume and spin, first in r²SCAN (500 eV) from distorted starts and from the neighbouring charges' structures, and then in HSE06 (450 eV) from the best of those, at Γ. Spin–orbit coupling and zero-point motion are left out. Charged cells have Kumagai and Oba's correction, and vertical levels that of Gake et al., both in our own code, with the film's dielectric constants from perturbation theory in r²SCAN, at Γ in one to three of its cells.", "known_error": "In our tests, mostly on vacancies, H and main-group guests in oxides and nitrides, a site's thermodynamic level in HSE06 moved by 0.05 eV in VASP at the same structures (root mean square), by 0.2 in a cell four times as large, and by 0.2 with 60% more starts, which moved a mean of six sites by 0.1. Most hardly moved, and a few by 1 eV or more. Those starts moved HSE06's vertical levels by 0.4 eV, and formation energies in both HSE06 and r²SCAN by 0.2, apart from two sites in Si₃N₄. Where we compared them, HSE06's gaps of such cells lay from about 1.5 eV under measured ones (SiO₂ and AlN) to about 1 over (Nb₂O₅), so whether a level near an edge is in a real film's gap isn't settled.", "check_against_measurements": "In HSE06, eleven vertical levels in amorphous oxides were 0.9 eV from measured absorption, photoemission and detrapping energies (root mean square), which misses our bar of 0.6, though an absorption also has the attraction that these leave out. The error in a change was 1.2 eV, against 2.1 for predicting none. HSE06's thermodynamic levels in two silicate glasses failed against redox potentials in melts: under 80% of pairs were in order, and changes were worse than predicting none. A melt compensates each charge and these cells don't, and the errors follow the defect's charge, by about 1 eV for each unit.", "definitions": "A level is the Fermi level at which two relaxed charges are equal in energy, whatever barrier lies between them. A vertical level keeps the atoms of its first charge, and has no attraction between electron and hole. Each method's edges are its own highest filled and lowest empty levels of the same cell with nothing added. They can be tail states, and they and the film's own traps can lie on the miscoordinated atoms that a fast quench leaves. U is the level at which a charge gains an electron less that at which it loses one. It is given only at sites where every carrier is on or beside the defect, and the spin on the Ti changes in both steps with no bond between anions made or broken, so its mean needn't be the difference of the mean levels. A carrier counts as spread if under about half of it lies in a sphere of 15 atoms' volume. So small a cell can't hold a shallow, hydrogen-like state. A state with no unpaired electron is spin-restricted. Each method has its own state of each charge, which is the lowest that it found, except that one with a spread carrier has to be 0.7 eV lower to count, and one with a carrier trapped elsewhere 0.5 eV. Charges that weren't tried can be lower, as the film itself can trap further carriers. A bond is any contact within 0.45 Å of the covalent radii's sum that no third atom bridges at over 80°. Formation energies have the Fermi level at the method's own valence edge, and exchange atoms with ω-Ti and hcp Hf. They leave out what the glass itself gained, where undoing the defect shows a gain. If the Ti held all the change, its formal valence would be the charge plus 4. An atom's spin or share is that in its Voronoi cell.", "charges_tried": ["+1", "0", "−1", "−2"], "site": "6 of 6", "place_angstrom": [7.99, 10.23, 10.1], "bonds_of_the_Hf_that_was_there_in_r2scan": "O at 2.02, O at 2.08, O at 2.08, O at 2.12, O at 2.19, O at 2.23, O at 2.36 Å", "the_host_cells_atoms_by_number_of_bonds_in_r2scan": {"Hf": {"5": 1, "6": 12, "7": 19, "8": 4}, "O": {"2": 3, "3": 42, "4": 25, "5": 2}}, "structure_before_relaxing_made_from_the_r2scan_host": {"lattice_angstrom": [[11.318, 0.218, -0.187], [0.216, 10.967, -0.018], [-0.187, -0.018, 10.689]], "positions_angstrom": {"Hf1": [10.1, 7.27, 6.88], "Hf2": [10.08, 7.34, -0.16], "Hf3": [4.22, 4.71, 1.27], "Hf4": [3.18, 8.56, 7.41], "Hf5": [4.3, 5.72, 5.97], "Hf6": [0.74, 1.91, 9.26], "Hf7": [3.31, 7.65, 10.53], "Hf8": [9.92, 6.94, 3.65], "Hf9": [4.31, 1.42, 3.61], "Hf10": [8.03, 4.73, 6.18], "Hf11": [1.18, 5.61, 9.34], "Hf12": [7.8, 1.91, 4.42], "Hf13": [5.63, 3.45, 8.88], "Hf14": [8.94, 9.8, 5.06], "Hf15": [10.22, 3.78, 3.94], "Hf16": [-0.33, 9.79, 8.67], "Hf17": [8.78, 4.35, 9.51], "Hf18": [6.71, 10.39, 2.45], "Hf19": [6.57, 7.14, 8.35], "Hf20": [2.04, 3.28, 3.38], "Hf21": [1.45, 6.5, 2.17], "Hf22": [1.15, 5.49, 5.66], "Hf23": [7.9, 4.55, 2.11], "Hf24": [3.75, 8.6, 3.21], "Hf25": [6.62, 7.55, 4.53], "Hf26": [10.22, 2.08, 1.03], "Hf27": [1.9, 0.21, 1.03], "Hf28": [3.78, 1.9, 6.77], "Hf29": [4.54, -0.04, 9.56], "Hf30": [0.54, 1.5, 5.99], "Hf31": [6.94, 7.34, 1.05], "Hf32": [6.18, 10.42, 6.59], "Hf33": [1.08, 9.06, 5.13], "Hf34": [10.05, 9.96, 1.89], "Hf35": [8.76, 1.84, 7.6], "O36": [9.69, 5.17, 2.56], "O37": [3.11, 9.21, 5.15], "O38": [9.78, 5.43, 5.28], "O39": [1.72, 8.12, 3.36], "O40": [7.88, 0.41, 6.14], "O41": [3.01, 9.28, 1.21], "O42": [3.91, 9.16, 9.28], "O43": [-0.02, 0.03, 1.91], "O44": [1.46, 3.71, 9.03], "O45": [4.67, 6.93, 7.61], "O46": [5.22, 1.12, 5.49], "O47": [6.82, 5.11, 8.75], "O48": [8.09, 9.11, 1.48], "O49": [5.84, 8.35, 2.53], "O50": [0.67, 3.43, 5.29], "O51": [7.43, 2.56, 8.99], "O52": [6.85, 9.63, 4.55], "O53": [2.89, 4.73, 4.82], "O54": [10.83, 1.2, 7.48], "O55": [6.56, 8.44, 6.69], "O56": [8.64, 3.49, 0.59], "O57": [6.64, 10.46, 8.54], "O58": [4.18, 3.32, 2.84], "O59": [8.41, 6.46, 7.53], "O60": [6.31, 1.42, 3.07], "O61": [10.65, 7.96, 8.67], "O62": [4.65, 7.15, 4.48], "O63": [10.56, 7.67, 1.81], "O64": [8.84, 0.55, 0.82], "O65": [4.28, 10.51, 7.26], "O66": [7.81, 4.04, 4.18], "O67": [8.43, 6.07, 0.42], "O68": [6.09, 5.48, 1.71], "O69": [6.28, 10.68, 0.41], "O70": [13.85, 1.58, 2.38], "O71": [8.97, 2.56, 2.78], "O72": [8.68, 7.77, 5.19], "O73": [9.27, 3.87, 7.57], "O74": [4.69, 10.48, 3.01], "O75": [0.48, 5.53, 3.71], "O76": [0.31, 5.68, 7.47], "O77": [3.1, 5.57, 10.33], "O78": [8.67, 10.98, 3.39], "O79": [-0.68, 5.29, -0.74], "O80": [1.95, 1.55, 7.47], "O81": [4.43, 3.86, 7.11], "O82": [10.03, 2.55, 9.59], "O83": [2.17, 4.61, 1.87], "O84": [4.95, 3.51, 10.67], "O85": [4.87, 1.65, 8.45], "O86": [10.4, 9.15, 3.78], "O87": [9.76, 2.22, 5.3], "O88": [2.78, 1.97, 4.98], "O89": [3.51, 6.84, 1.9], "O90": [2.57, 6.8, 6.28], "O91": [0.65, 10.94, 4.84], "O92": [10.21, 9.42, -0.15], "O93": [1.0, 6.91, 0.3], "O94": [5.38, 7.29, 10.3], "O95": [8.98, 0.03, 8.69], "O96": [7.32, 2.83, 6.29], "O97": [11.37, 7.46, 5.24], "O98": [12.01, 2.19, 11.05], "O99": [2.2, 7.41, 8.86], "O100": [10.13, 9.39, 6.61], "O101": [0.15, 2.76, 2.81], "O102": [7.8, 8.15, 9.74], "O103": [3.03, 0.9, 10.38], "O104": [7.86, 6.76, 3.06], "O105": [1.33, 9.34, 7.2], "O106": [0.72, -0.22, 9.83], "O107": [6.39, 5.84, 5.77], "Ti108": [7.99, 10.23, 10.1]}}, "gap_in_hse06_ev": 5.61, "gap_in_r2scan_ev": 4.49, "levels": [{"charges": "+1/0", "above_valence_edge_in_hse06_ev": 0.53, "below_conduction_edge_in_hse06_ev": 5.08, "above_valence_edge_in_r2scan_ev": -0.15, "notes_on_hse06": ["Here the spin changes on the atoms beside the Ti, and hardly on the Ti itself."]}, {"charges": "0/−1", "above_valence_edge_in_hse06_ev": 3.76, "below_conduction_edge_in_hse06_ev": 1.85, "above_valence_edge_in_r2scan_ev": 3.32}, {"charges": "−1/−2", "above_valence_edge_in_hse06_ev": 5.19, "below_conduction_edge_in_hse06_ev": 0.42, "above_valence_edge_in_r2scan_ev": 4.31}], "vertical_levels": [{"from_charge": "+1", "to_charge": "0", "above_valence_edge_in_hse06_ev": 1.9, "below_conduction_edge_in_hse06_ev": 3.71}, {"from_charge": "0", "to_charge": "−1", "above_valence_edge_in_hse06_ev": 4.88, "below_conduction_edge_in_hse06_ev": 0.73}, {"from_charge": "−1", "to_charge": "0", "above_valence_edge_in_hse06_ev": 2.66, "below_conduction_edge_in_hse06_ev": 2.95}, {"from_charge": "−2", "to_charge": "−1", "above_valence_edge_in_hse06_ev": 4.18, "below_conduction_edge_in_hse06_ev": 1.43}], "u_by_charge_in_hse06_ev": {"−1": 1.43}, "states_in_hse06": [{"charge": "+1", "unpaired_electrons": 1, "carriers": "on or beside the defect", "lowest_of_the_charges_tried_at_fermi_levels": "below 0.53 eV", "formation_energy_in_r2scan_ev": 1.86, "correction_included_in_hse06_ev": -0.08, "bonds_of_the_added_Ti": "O at 1.88, O at 1.91, O at 1.91, O at 2.05, O at 2.10, O at 2.16, O at 2.51 Å", "atoms_with_most_spin": [{"atom": "O64", "spin": 0.82, "from_the_added_atom_angstrom": 2.1, "bonds": "Ti at 2.10, Hf at 2.25, Hf at 2.27 Å"}, {"atom": "O92", "spin": 0.1, "from_the_added_atom_angstrom": 2.2, "bonds": "Hf at 2.11, Hf at 2.14, Ti at 2.16, Hf at 2.36 Å"}], "other_minima": [{"uncorrected_energy_over_this_in_hse06_ev": -0.27, "unpaired_electrons": 1, "carriers": "some trapped elsewhere in the film"}, {"uncorrected_energy_over_this_in_hse06_ev": 0.24, "unpaired_electrons": 1}], "unpaired_electrons_tried_in_either_method": [1], "starts": {"HSE06": 4, "r²SCAN": 9}, "largest_force_ev_per_angstrom": 0.019, "relaxed_positions_of_atoms_that_moved_over_0.15_angstrom": {"O43": [-0.13, 0.1, 1.82], "O64": [8.84, 0.51, 0.64], "O69": [6.48, 10.64, 0.33], "O103": [3.21, 0.81, 10.55], "Ti108": [7.96, 10.13, 9.95]}}, {"charge": "0", "unpaired_electrons": 0, "lowest_of_the_charges_tried_at_fermi_levels": "above 0.53 eV and below 3.76 eV", "formation_energy_in_r2scan_ev": 1.71, "bonds_of_the_added_Ti": "O at 1.86, O at 1.95, O at 2.00, O at 2.02, O at 2.13, O at 2.14, O at 2.53 Å", "unpaired_electrons_tried_in_either_method": [0], "starts": {"HSE06": 1, "r²SCAN": 8}, "largest_force_ev_per_angstrom": 0.026, "relaxed_positions_of_atoms_that_moved_over_0.15_angstrom": {"O69": [6.4, 10.58, 0.37], "O103": [3.18, 0.81, 10.53]}}, {"charge": "−1", "unpaired_electrons": 1, "carriers": "on or beside the defect", "lowest_of_the_charges_tried_at_fermi_levels": "above 3.76 eV and below 5.19 eV", "formation_energy_in_r2scan_ev": 5.03, "correction_included_in_hse06_ev": 0.25, "bonds_of_the_added_Ti": "O at 2.00, O at 2.04, O at 2.08, O at 2.15, O at 2.19, O at 2.24, O at 2.37 Å", "atoms_with_most_spin": [{"atom": "Ti108", "spin": 0.89}], "other_minima": [{"uncorrected_energy_over_this_in_hse06_ev": 0.27, "unpaired_electrons": 1}], "unpaired_electrons_tried_in_either_method": [1], "starts": {"HSE06": 2, "r²SCAN": 10}, "largest_force_ev_per_angstrom": 0.033}, {"charge": "−2", "unpaired_electrons": 2, "carriers": "on or beside the defect", "lowest_of_the_charges_tried_at_fermi_levels": "above 5.19 eV", "formation_energy_in_r2scan_ev": 9.34, "correction_included_in_hse06_ev": 0.69, "bonds_of_the_added_Ti": "O at 2.11, O at 2.16, O at 2.17, O at 2.23, O at 2.31, O at 2.31, O at 2.34 Å", "atoms_with_most_spin": [{"atom": "Ti108", "spin": 1.61}], "other_minima": [{"uncorrected_energy_over_this_in_hse06_ev": 0.11, "unpaired_electrons": 2}], "unpaired_electrons_tried_in_either_method": [0, 2], "starts": {"HSE06": 2, "r²SCAN": 12}, "largest_force_ev_per_angstrom": 0.021, "relaxed_positions_of_atoms_that_moved_over_0.15_angstrom": {"Hf16": [-0.49, 9.81, 8.75], "O57": [6.52, 10.21, 8.53], "O69": [6.11, 10.72, 0.52], "O102": [7.84, 7.98, 9.81], "O103": [2.96, 0.9, 10.25]}}]}